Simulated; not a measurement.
{"formula": "Ca6Sn2NH", "space_group": "Fm-3m", "property": "lattice thermal conductivity", "of": {"temperature_K": 600}, "method": {"name": "the phonons' Boltzmann equation with three-phonon, four-phonon and isotope scattering, and wave-like tunnelling between branches, on forces from r²SCAN", "program": "The DFT code, phono3py 4.13 and FourPhonon 1.3, with our own scripts for the force constants", "known_error": "In our test of r²SCAN near 300 K on 7 crystals with such strongly damped phonons, it was typically a factor of 1.4 from the measured value, and mostly too low. None of those was a metal or a magnet, or held hydrogen."}, "notes": ["The crystal is taken as perfectly ordered, and any mixing of its elements on one kind of site, as in a solid solution, would usually lower the conductivity, and greatly if their masses differ widely.", "The conductivity is a mean over directions, for the perfect lattice as it is at 0 K, whether or not that survives to this temperature.", "The force constants were fitted to the forces in 52 randomly displaced supercells, with Born charges found by perturbation theory with r²SCAN.", "The strongest bonds set the cubic forces' share, which says little of a loosely held atom.", "The carriers' medians are weighted by the heat that each mode carries, and that of the free path needn't be the product of the other two. These medians follow whichever modes still carry the heat, so more scattering can raise them.", "Branches are counted from the lowest at each wavevector.", "The phonons' mesh has 729 wavevectors, and a listed mode's share of the heat is that of all its equivalent wavevectors together. The modes nearest Γ also stand for the longer waves that the mesh misses, so their shares, and those of the lowest frequencies, depend on the mesh. The four-phonon rates are sampled at random, so the lifetime and share of a mode that is scattered mostly that way can be far off.", "Tunnelling between branches is in the conductivity, and is left out of the shares of the heat and of the medians.", "Hydrogen's zero-point motion is large, and its effect on the force constants is left out. In our test, r²SCAN gave LiH 1.5 times its measured conductivity, and NaH 3 times a pressed pellet's.", "Wavevectors q are in the reciprocal axes of the conventional cell.", "The values leave out spin–orbit coupling."], "caution": "Some of these results are doubtful; see the notes after them.", "structure": {"cell": {"a": 9.816}, "sites": [["Ca", "24e", 0.2402, 0, 0], ["Sn", "8c", 0.25, 0.25, 0.25], ["N", "4a", 0, 0, 0], ["H", "4b", 0.5, 0.5, 0.5]], "relaxed_in": "r²SCAN", "starting_structure": "a calculated one from the Alexandria database"}, "values": {"conductivity_W_per_m_K": 1.8, "isotopically_pure_conductivity_W_per_m_K": 1.8, "conductivity_in_100_nm_grains_W_per_m_K": 1.6, "frequency_below_which_heat_is_carried_in_100_nm_grains_cm-1": {"50%": 65, "90%": 180}, "percent_of_heat_by_the_lowest_three_branches_in_100_nm_grains": 57, "lattice_thermal_diffusivity_mm2_per_s": 1.1, "isochoric_heat_capacity_MJ_per_m3_K": 1.68, "heat_carriers": {"median_free_path_nm": 13, "median_speed_km_per_s": 2.6, "median_lifetime_ps": 4.5, "percent_of_heat_capacity_that_carries_half_the_heat": 1.5}, "frequency_below_which_heat_is_carried_cm-1": {"50%": 61, "90%": 150}, "percent_of_heat_by_frequency_cm-1": {"0 to 25": 6, "25 to 50": 29, "50 to 75": 31, "75 to 100": 12, "100 to 125": 7, "125 to 150": 4, "150 to 175": 1, "175 to 200": 2, "200 to 225": 4, "over 225": 3}, "percent_of_heat_by_branch": {"1": 23, "2": 23, "3": 17, "4": 7, "5": 3, "6": 5, "7 to 30": 23}, "modes_that_carry_the_most_heat": [{"branch": 3, "at": "q = (1/9, 1/9, 1/9)", "equivalent_wavevectors": 8, "frequency_cm-1": 35, "speed_km_per_s": 5.1, "lifetime_ps": 11, "percent_of_heat": 6.4}, {"branch": 3, "at": "q = (2/9, 0, 0)", "equivalent_wavevectors": 6, "frequency_cm-1": 38, "speed_km_per_s": 4.8, "lifetime_ps": 13, "percent_of_heat": 4.8}, {"branch": 4, "at": "q = (1/3, 1/9, 1/9)", "equivalent_wavevectors": 24, "frequency_cm-1": 62, "speed_km_per_s": 4.0, "lifetime_ps": 4.7, "percent_of_heat": 3.6}, {"branch": 1, "at": "q = (1/3, 1/9, 1/9)", "equivalent_wavevectors": 24, "frequency_cm-1": 40, "speed_km_per_s": 3.0, "lifetime_ps": 7.7, "percent_of_heat": 3.2}, {"branch": 1, "at": "q = (1/9, 1/9, 1/9)", "equivalent_wavevectors": 8, "frequency_cm-1": 21, "speed_km_per_s": 3.2, "lifetime_ps": 14, "percent_of_heat": 3.1}, {"branch": 2, "at": "q = (1/9, 1/9, 1/9)", "equivalent_wavevectors": 8, "frequency_cm-1": 21, "speed_km_per_s": 3.2, "lifetime_ps": 14, "percent_of_heat": 3.1}, {"branch": 1, "at": "q = (2/9, 2/9, 0)", "equivalent_wavevectors": 12, "frequency_cm-1": 33, "speed_km_per_s": 2.9, "lifetime_ps": 12, "percent_of_heat": 2.5}, {"branch": 2, "at": "q = (1/3, 1/9, 1/9)", "equivalent_wavevectors": 24, "frequency_cm-1": 41, "speed_km_per_s": 2.9, "lifetime_ps": 6.1, "percent_of_heat": 2.5}], "heat_capacity_weighted_anharmonic_linewidth_percent_of_frequency": 7.9, "that_linewidth_without_four_phonon_scattering_percent": 3.0, "cubic_forces_at_classical_thermal_displacements_percent_of_harmonic": 22, "four_phonon_percent_of_heat_carrying_phonons_scattering": 22, "tunnelling_percent_of_conductivity": 13}, "ground_state": {"method": "r²SCAN", "program": "dft", "energy_above_hull_meV_per_atom": 0, "magnetic_order": "none"}, "notes_on_the_results": {"notes": ["The conductivity would be 37% higher without four-phonon scattering, and unchanged in the relaxation-time approximation.", "Our own correction for the longest sound waves, which phono3py's mesh samples poorly, gives 10% of the conductivity.", "The grains' walls are taken to scatter every phonon. The conductivity in grains includes 0.24 W/(m K) of tunnelling, which was calculated again with the walls' scattering added to the modes' widths.", "Tunnelling isn't calculated again for the mean values without four-phonon scattering and with one isotope of each element, but is held at 0.24 W/(m K).", "By the fitted force constants, the lowest optical mode at Γ is 46 cm⁻¹, with 100% of its kinetic energy on Ca; and the lowest mode of the waves that double the cell, at X, is 53 cm⁻¹, moving the atoms mostly across the wavevector, with 100% of its kinetic energy on Ca. A mode can be low because its atoms are heavy, so these shares needn't show which atom is held most loosely.", "At 600 K its phonons are strongly damped. Heat then also shifts their frequencies, which is left out, and can change the value by a third or more.", "A separate calculation of its harmonic spectrum, by frozen waves, found no imaginary mode at its own wavevectors.", "The remaining notes are on the crystal's structure and ground state.", "At its size, the gap in r²SCAN is typically 20 to 40% too narrow, by our tests, and can be under half the real one."]}, "run_times": {"this_property": ["Drawing of randomly displaced supercells: 1 s on 4 vCPUs (AMD EPYC).", "r²SCAN single point, 48 runs: from 10 s (50 atoms, 9 k-points) to 32 s (50 atoms, 12 k-points) on 16 vCPUs, summing to 17 min.", "r²SCAN single point, 8 runs (30 atoms): from 20 s to 27 s (both of those: 12 k-points) on 4 vCPUs (Intel Xeon), summing to 3.1 min.", "r²SCAN DFPT permittivity and Born charges with their ground state (10 atoms, 6×6×6 k-mesh, 12×12×12 k-mesh for the density and further k-points of its own for the field's response): 97 s on 16 vCPUs (Intel Xeon).", "phono3py and FourPhonon, phonon Boltzmann transport with three-phonon scattering and randomly sampled four-phonon processes, after a fit of force constants to given forces (10 atoms, 729 three-phonon q-points): 45 s on 16 vCPUs (AMD EPYC).", "Together these used 5.3 vCPU-hours."]}}